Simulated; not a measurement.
{"formula": "PaSBr3", "space_group": "C2/m", "property": "electric field gradients and quadrupole couplings", "method": {"name": "r²SCAN+rVV10", "program": "dft", "known_error": "In our tests on 74 crystals, 83 quadrupole couplings of various elements lay typically 10% from the measured ones, and within 25% four times in five, though small ones can be far off."}, "notes": ["The gradients are for atoms at rest. Vzz is the tensor's principal value of largest size. A coupling is the size of eQVzz/h, for the isotope's tabulated quadrupole moment Q (Stone, IAEA, INDC(NDS)-0833, 2021). A site's number counts its element's sites in the structure's order. The gradients are calculated with harder PAW data than usual, which can change the gradients at elements other than Pa by about a tenth.", "Spin–orbit coupling is left out, which can move the gradients at and beside Pa. In our tests it moved some heavy elements' by next to nothing, and Bi's in Bi₂Se₃ by over half.", "The remaining notes are on the crystal's structure and ground state.", "Few compounds of Pa have been made, so a missing competing phase is likelier than usual.", "Where empty 5f levels set the gap, that in r²SCAN+rVV10 can be far narrower than a hybrid functional's, and we haven't tested it against measurement.", "With spin–orbit coupling a gap in r²SCAN+rVV10 is usually too narrow, so it needn't be nearer the real one than the gap without."], "caution": "Some of these results are doubtful; see the notes after them.", "structure": {"cell": {"a": 10.889, "b": 8.76, "c": 8.654, "beta": 133.48}, "sites": [["Pa", "4i", 0.1525, 0, 0.4438], ["S", "4i", 0.1664, 0, 0.7494], ["Br", "4i", 0.2318, 0, 0.2111], ["Br", "8j", 0.0471, 0.3038, 0.2696]], "relaxed_in": "r²SCAN+rVV10", "starting_structure": "a calculated one from the Alexandria database"}, "values": {"sites": {"Pa": {"Vzz_1e21_V_per_m2": -33.6, "asymmetry": 0.21, "Vzz_axis": "at 32° to its shortest bond (to S)"}, "S": {"Vzz_1e21_V_per_m2": 1.46, "asymmetry": 0.43, "isotope": "33S", "quadrupole_coupling_size_MHz": 2.44, "highest_NQR_line_MHz": 1.26}, "Br1": {"Vzz_1e21_V_per_m2": 10.4, "asymmetry": 0.39, "isotope": "79Br", "quadrupole_coupling_size_MHz": 77.4, "highest_NQR_line_MHz": 39.7}, "Br2": {"Vzz_1e21_V_per_m2": -14.8, "asymmetry": 0.81, "isotope": "79Br", "quadrupole_coupling_size_MHz": 111, "highest_NQR_line_MHz": 61.0}}}, "ground_state": {"method": "r²SCAN+rVV10", "program": "dft", "energy_above_hull_meV_per_atom": 39, "magnetic_order": "none"}, "notes_on_the_results": {"notes": ["Where the asymmetry is near 1, Vzz's sign and axis say little.", "The remaining notes are on the crystal's structure and ground state.", "The crystal's relaxation moved far from the starting structure."]}, "run_times": {"this_property": ["r²SCAN+rVV10 single point with electric field gradients (10 atoms, 144 k-points, 800 eV cutoff): 45 s on 16 vCPUs (AMD EPYC)."]}}